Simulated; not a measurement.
{"formula": "Pd5In2Sb", "space_group": "I4/mmm", "property": "plasma frequency and Fermi velocity", "method": {"name": "r²SCAN", "program": "The DFT code and BoltzTraP2 26.3.1", "known_error": "In our tests on 28 metals, its plasma frequencies missed the measured ones by 13% in the median and were mostly too high, most of all in the magnets Fe and FeSn, at 1.7 and 2.6 times the measured."}, "notes": ["BoltzTraP2 interpolated the bands from 918 irreducible k-points. The sums over the Fermi surface are at 300 K, without spin–orbit coupling. The plasma frequency is Drude's, unscreened. All electrons are taken to have one mean free path λ, which isn't calculated. Correlations that make electrons heavier are left out."], "structure": {"cell": {"a": 4.655, "c": 12.55}, "sites": [["Pd", "2a", 0, 0, 0], ["Pd", "8g", 0, 0.5, 0.124], ["In", "4e", 0, 0, 0.2392], ["Sb", "2b", 0, 0, 0.5]], "relaxed_in": "r²SCAN", "starting_structure": "a calculated one from the Alexandria database"}, "values": {"plasma_frequency_eV": 5.59, "rms_fermi_velocity_1e5_m_per_s": 6.86, "resistivity_times_mean_free_path_1e-16_ohm_m2": 11.4, "lowest_plasma_frequency_eV": 4.61, "highest_plasma_frequency_eV": 6.02, "resistivity_times_mean_free_path_along_best_axis_1e-16_ohm_m2": 10.2, "resistivity_times_mean_free_path_along_worst_axis_1e-16_ohm_m2": 15.3}, "ground_state": {"method": "r²SCAN", "program": "dft", "energy_above_hull_meV_per_atom": 83, "magnetic_order": "none"}, "notes_on_the_results": {"notes": ["The plasma frequency is 6.02 eV in the ab plane and 4.61 along c, with a root mean square of 5.59. On their own k-mesh, these sums have 0.43 states per eV and atom at the Fermi level.", "The resistivity times λ is 10.2 × 10⁻¹⁶ Ω m² in the ab plane and 15.3 along c, with a harmonic mean of 11.4."]}, "run_times": {"this_property": ["r²SCAN single point with band energies, 2 runs (8 atoms, 400 k-points): 9 s (bands at 65 k-points) and 13 s (bands at 153 k-points) on 4 vCPUs (AMD EPYC).", "r²SCAN single point with band energies, 5 runs (8 atoms, 400 k-points): from 8 s to 29 s (both of those: bands at 320 k-points) on 16 vCPUs, summing to 80 s.", "BoltzTraP2, band interpolation and Boltzmann transport, 4 runs (8 atoms, 5 bands): from 9 s (65 irreducible k-points) to 11 s (918 irreducible k-points) on 4 vCPUs (AMD EPYC), summing to 38 s.", "Together these used 25 vCPU-minutes."]}}